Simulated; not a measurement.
{"formula": "Mg3PtSn", "space_group": "C2/m", "property": "Mössbauer parameters", "of": {"nucleus": "119Sn"}, "method": {"name": "r²SCAN", "program": "dft", "known_error": "In our tests its isomer shifts missed 27 measured ones by 0.12 mm/s on average, and its splittings were typically a quarter off, and too large for tin(II)."}, "notes": ["The parameters are for atoms at rest. Velocities are for the γ ray of 23.87 keV. The splitting has the sign of eQVzz, for the excited level's tabulated quadrupole moment Q of −132 mb (Stone, IAEA, INDC(NDS)-0833, 2021).", "The isomer shift is against CaSnO₃ or SnO₂, from the density at the nucleus by a straight line that is fitted to the measured shifts of 27 sites. How well it ranks similar crystals hasn't been tested.", "Spin–orbit coupling is left out, which can move the gradients at and beside Pt and Sn. In our tests it moved some heavy elements' by next to nothing, and Bi's in Bi₂Se₃ by over half.", "Where the asymmetry is near 1, the signs and Vzz's axis say little."], "structure": {"cell": {"a": 10.339, "b": 4.492, "c": 8.946, "beta": 90.99}, "sites": [["Mg", "4i", 0.1042, 0, 0.1363], ["Mg", "4i", 0.1167, 0, 0.6112], ["Mg", "4i", 0.3921, 0, 0.1342], ["Pt", "4i", 0.2414, 0, 0.8808], ["Sn", "4i", 0.3983, 0, 0.631]], "relaxed_in": "r²SCAN", "starting_structure": "a calculated one from the Alexandria database"}, "values": {"sites": {"Sn": {"isomer_shift_mm_per_s": 2.11, "quadrupole_splitting_mm_per_s": 0.57, "Vzz_1e21_V_per_m2": -6.12, "asymmetry": 0.9, "Vzz_axis": "towards a neighbouring Mg"}}}, "ground_state": {"method": "r²SCAN", "program": "dft", "energy_above_hull_meV_per_atom": 81, "magnetic_order": "none"}, "notes_on_the_results": {"notes": ["By Löwdin's projections, Sn's valence shell holds 1.75 s and 3.75 p electrons, of which the p orbital along the axis of Vzz holds 1.36 electrons, and the two across it 1.20 each on average. These counts move charge from anions to cations, so they compare only between sites with like neighbours, and to about 0.03 electron. In our tests an imbalance of under 0.2 electron followed the gradient poorly. In a few test crystals an s electron was worth about +3.6 mm/s of shift, and a p electron −0.4."]}, "run_times": {"this_property": ["r²SCAN single point with electric field gradients, 2 runs (10 atoms): 13 s (980 k-points) and 33 s (1,920 k-points) on 16 vCPUs (AMD EPYC).", "r²SCAN single point (10 atoms, 432 k-points): 12 s on 16 vCPUs (AMD EPYC).", "Together these used 15 vCPU-minutes."]}}